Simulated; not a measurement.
{"formula": "TiCl2", "space_group": "P-3m1", "property": "surface energy and band edges", "of": {"face": "(1 1 -2 1)", "termination": "Cl, with Ti at 0.43 Å beneath it as cut"}, "method": {"name": "r²SCAN+U+rVV10 (U = 1.4 eV on Ti) on a slab, with HSE06 for the band edges that are marked so", "program": "dft", "known_error": "Magnets with a gap are untested, and on ten faces of other crystals ionisation energies were on average 0.8 eV too low in r²SCAN and 0.4 eV off in HSE06, and up to 1.7 and 1.1 too low. No slab in those tests had a U."}, "notes": ["The slab was started in the crystal's magnetic order, and no other was tried at the face.", "Layers, chains or molecules can stay where the learned potential left them, with forces under the limit, so the outer atoms' moves are unsure.", "The moments are sizes, for each element's outermost atoms, however deep those lie. Each is within a sphere whose radius is about 0.4 of its atom's shortest bond, so a change in that bond at the face changes the value by that alone.", "The cut breaks 10.3 Ti–Cl (2.55 Å) bonds per nm², for the two new faces together.", "The slab is bare and stoichiometric. A learned potential (PET-OMat) chose its cut and starting positions, from which r²SCAN+U+rVV10 relaxed it, with its middle held. A reconstruction may have been missed.", "The remaining notes are on the crystal's structure and ground state.", "In our tests on five chlorides and bromides, the gap in r²SCAN with a U was up to 1.5 eV too narrow.", "r²SCAN+U+rVV10 can choose the wrong magnetic order, or give one to a crystal that really has none."], "caution": "Some of these results are doubtful; see the notes after them.", "values": {"surface_energy_J_per_m2": null, "ionisation_energy_eV": 4.9, "electron_affinity_eV": 2.82, "ionisation_energy_hse06_eV": 5.04, "electron_affinity_hse06_eV": 2.43, "gap_at_face_eV": 2.08, "tensile_surface_stress_averaged_over_directions_N_per_m": 0.0, "outer_atoms_move_out_from_slab_middle_A": {"Cl": 0.06}, "moment_within_spheres_of_topmost_atoms_μB": {"Ti": 1.5}, "their_moment_within_spheres_in_the_crystal_μB": {"Ti": 1.54}}, "structure": {"cell": {"a": 3.705, "c": 5.792}, "sites": [["Ti", "1a", 0, 0, 0], ["Cl", "2d", "1/3", "2/3", 0.2416]], "relaxed_in": "r²SCAN+U+rVV10 (U = 1.4 eV on Ti)", "starting_structure": "a calculated one from the Materials Project", "slab": {"atoms": 66, "thickness_A": 19.5, "surface_cell": {"a": 6.39, "b": 12.17, "gamma": 89.6}}}, "ground_state": {"method": "r²SCAN+U+rVV10", "program": "dft", "energy_above_hull_meV_per_atom": 0, "magnetic_order": "antiferromagnetic", "kind_of_order_is_decided_in_this_method": false}, "notes_on_the_results": {"notes": ["Relaxed in a learned potential, the crystal would itself distort in this face's cell. That may have lowered the surface energy by up to 0.44 J/m², so it isn't given as a value. The slab's free planes may have distorted too, so its other values are less sure.", "In HSE06 the crystal and the slab may have their open shells in different states, so its band edges are less sure.", "In the slab's middle, the orbitals that have a U started from the crystal's own filling. Near its faces they went on from a thinner slab's, which had started from that too. The free atoms were slightly shaken. Some or all of the outer Ti ions ended in another filling than the crystal's. The outer ions' other fillings weren't searched, and one may lie lower.", "Another cut of this face, which the learned potential puts about as low or lower, wasn't calculated to the end or failed a check.", "The remaining notes are on the crystal's structure and ground state.", "The crystal's relaxation moved far from the starting structure.", "The lowest calculated mixture of competing phases rests on the fitted energy of Ti, with which that metal's compounds are usually off by 0.1 eV for each of its atoms, and seldom by over 0.3. Alloys and other metal-rich compounds of Ti are left out in r²SCAN+U+rVV10, and one of them might lower the mixture.", "The magnetic order is undecided, since the states that were compared may fill their orbitals differently.", "In its magnetic order, a distortion strains the crystal by up to 0.6%, which is averaged out in the structure that is given."]}, "run_times": {"this_property": ["The learned potential PET-OMat, first guess at the structure, which DFT may not use (6 atoms): 9 s on 4 vCPUs (Intel Xeon).", "The learned potential PET-OMat, screening and relaxations of candidate slabs, 3 runs (at most 96 atoms): from 49 s (1 face) to 84 s (12 faces) on 16 vCPUs, summing to 3.1 min.", "r²SCAN+U+rVV10 relaxation in a fixed cell, 11 runs (spin-polarised): from 11 s (6 atoms, 120 k-points, 4 steps) to 6.9 min (48 atoms, 6 k-points, cell with vacuum, 7 steps) on 16 vCPUs, summing to 27 min.", "r²SCAN+U+rVV10 single point, 3 runs (6 atoms, spin-polarised): from 8 s (120 k-points) to 16 s (112 k-points) on 4 vCPUs (AMD EPYC), summing to 33 s.", "r²SCAN+U+rVV10 single point, 12 runs (spin-polarised, cell with vacuum): from 8 s (18 atoms, 8 k-points) to 75 s (66 atoms, 8 k-points) on 16 vCPUs, summing to 7.7 min.", "r²SCAN+U+rVV10 single point with band energies, 4 runs (spin-polarised, cell with vacuum): from 60 s (42 atoms, 12 k-points, bands at 20 k-points) to 3.4 min (66 atoms, 8 k-points, bands at 17 k-points) on 16 vCPUs, summing to 8.4 min.", "r²SCAN+U+rVV10 single point with band energies (6 atoms, 54 k-points, bands at 1 k-point, spin-polarised): 6 s on 4 vCPUs (AMD EPYC).", "HSE06 single point with band energies (6 atoms, 54 k-points, bands at 5 k-points, spin-polarised): 23 s on 16 vCPUs (AMD EPYC).", "HSE06 single point, 4 runs (spin-polarised, cell with vacuum): from 8.6 min (18 atoms, 8 k-points) to 37 min (48 atoms, 2 k-points) on 16 vCPUs, summing to 90 min.", "Together these used 37 vCPU-hours.", "These runs were for 4 cuts of its faces together."]}}